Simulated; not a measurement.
{"formula": "NiPt2Zn3", "space_group": "P-3m1", "property": "magnetic ground state among collinear orders", "method": {"name": "r²SCAN", "program": "dft", "known_error": "On metals of V to Ni other than oxides and halides in our tests, it told rightly whether a magnet has a net moment or is an antiferromagnet in 82 of 96, made strong magnets' net moments 14% too large on average, and gave moments to 13 of 22 that have no magnetic order. Its competing phases and elements may have used any of our builds. Put on one zero, their energies agreed within 0.13 meV per atom in nine of ten, but about one magnetic run in fifty ended in another state."}, "notes": ["The moments are spins alone, and a site's is that within a sphere whose radius is about 0.4 of its atom's shortest bond.", "A label such as Pt1 counts that element's sites, in the structure's order.", "The values with spin–orbit coupling rest on a further run, with no atom moved and the spins started along c. All the others leave it out.", "Plain r²SCAN's moments in the antiferromagnetic metals that we tested were about right where the measured ones are large, but 1 to 2 μB too high where those are about 2 μB or less. Plain r²SCAN also gives moments, small or large, to many metals that have no magnetic order."], "caution": "Some of these results are doubtful; see the notes after them.", "values": {"magnetic_order": "antiferromagnetic", "kind_of_order_is_decided_in_this_method": false, "net_moment_μB_per_formula_unit": 0.0, "site_moments_μB": {"Ni": [0.38, -0.38], "Pt1": [0.08, -0.08], "Pt3": [0.04, -0.04]}, "with_spin_orbit": {"sizes_of_spin_moments_μB": {"Ni": 0.29}}, "without_it_on_the_same_k_points": {"sizes_of_spin_moments_μB": {"Ni": 0.29}}, "list_of_orders": [{"order": "parallel spins", "energy_meV_per_magnetic_atom": 0}, {"order": "the ground state's order (spins opposed in none of the Ni–Ni pairs at 7.32 Å and all at 7.36 Å)", "energy_meV_per_magnetic_atom": 1.7}, {"order": "no moments", "energy_meV_per_magnetic_atom": 3.3}]}, "structure": {"cell": {"a": 4.231, "c": 10.383}, "sites": [["Ni", "2d", "1/3", "2/3", 0.1655], ["Pt", "1a", 0, 0, 0], ["Pt", "1b", 0, 0, 0.5], ["Pt", "2d", "1/3", "2/3", 0.6712], ["Zn", "2c", 0, 0, 0.2444], ["Zn", "2d", "1/3", "2/3", 0.4111], ["Zn", "2d", "1/3", "2/3", 0.9184]], "relaxed_in": "r²SCAN", "starting_structure": "a calculated one from the Alexandria database"}, "ground_state": {"method": "r²SCAN", "program": "dft", "energy_above_hull_meV_per_atom": 42}, "notes_on_the_results": {"notes": ["By their coarse meshes of k-points, the list's energies can be several meV off.", "Another structure of this formula, one from Alexandria in space group P4/mmm, lies 20 meV per atom below the crystal.", "The magnetic order is undecided, since the lowest states are too close to rank with confidence. One of them has a net moment of 0.5 μB per formula unit, and the values are for another. Spins are parallel out to 7.32 Å, and opposed in all of the Ni–Ni pairs at 7.36 Å and in none at 8.46 Å. The spins form (001) layers 3.4 to 6.9 Å apart, two up and two down. DFT often gives a metal weak moments that the real one lacks, so this one's may not be real.", "This is the lowest state found from nine collinear starts. The list's distances and energies, per Ni, are from rougher runs with fewer k-points, on the structure relaxed from parallel spins. With the full k-points, and relaxed only where that promised a gain, this state lies 1.4 meV per Ni below parallel spins. Relaxing this order promised next to no gain, so its structure is the one to which the parallel start relaxed."]}}